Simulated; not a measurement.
{"formula": "C12H15CuN3O5", "space_group": "P-1", "property": "magnetic ground state among collinear orders", "method": {"name": "r²SCAN+rVV10", "program": "dft", "known_error": "On insulators without a U in our tests, it told rightly whether a magnet has a net moment or is an antiferromagnet in 124 of 135, missed measured ordered moments by 0.4 μB on average, and gave an order to 9 of 22 that really have none. Its competing phases and elements may have used any of our builds. Put on one zero, their energies agreed within 0.13 meV per atom in nine of ten, but about one magnetic run in fifty ended in another state."}, "notes": ["The moments are spins alone, and a site's is that within a sphere whose radius is about 0.4 of its atom's shortest bond.", "A label such as O1 counts that element's sites, in the structure's order.", "r²SCAN binds monovalent Cu in oxides too weakly against divalent Cu and the metal, by about 0.1 eV for each Cu atom in our test against measurement. So it makes Cu₂O unstable against CuO and Cu, though the real one is stable.", "Without a U, the gap in r²SCAN+rVV10 of a compound with moments on an open d shell can be several times too narrow."], "caution": "Some of these results are doubtful; see the notes after them.", "structure": {"cell": {"a": 7.025, "b": 7.889, "c": 13.331, "alpha": 89.6, "beta": 94.96, "gamma": 97.57}, "sites": [["N", "2i", 0.0313, 0.2085, 0.0692], ["N", "2i", 0.1679, 0.8045, 0.3198], ["N", "2i", 0.2685, 0.5474, 0.9456], ["H", "2i", 0.034, 0.0704, 0.6197], ["H", "2i", 0.0537, 0.364, 0.4868], ["H", "2i", 0.1027, 0.5356, 0.1223], ["H", "2i", 0.0237, 0.767, 0.6882], ["H", "2i", 0.156, 0.615, 0.9309], ["H", "2i", 0.2486, 0.4897, 0.5597], ["H", "2i", 0.2125, 0.8227, 0.7858], ["H", "2i", 0.2432, 0.4844, 0.4276], ["H", "2i", 0.2036, 0.633, 0.7139], ["H", "2i", 0.2934, 0.9148, 0.0757], ["H", "2i", 0.3025, 0.1846, 0.7474], ["H", "2i", 0.3525, 0.6691, 0.251], ["H", "2i", 0.3783, 0.5947, 0.998], ["H", "2i", 0.3847, 0.0526, 0.1788], ["H", "2i", 0.4423, 0.1098, 0.0542], ["Cu", "2i", 0.3829, 0.9298, 0.4306], ["C", "2i", 0.0116, 0.1567, 0.6793], ["C", "2i", 0.0644, 0.6225, 0.1775], ["C", "2i", 0.1217, 0.3343, 0.8226], ["C", "2i", 0.1598, 0.2211, 0.7496], ["C", "2i", 0.1635, 0.1361, 0.083], ["C", "2i", 0.2047, 0.6961, 0.2495], ["C", "2i", 0.2079, 0.4084, 0.4939], ["C", "2i", 0.1762, 0.7663, 0.7114], ["C", "2i", 0.2838, 0.4027, 0.8977], ["C", "2i", 0.3165, 0.2568, 0.4977], ["C", "2i", 0.3307, 0.048, 0.0993], ["C", "2i", 0.2973, 0.8582, 0.6351], ["O", "2i", 0.2568, 0.1374, 0.4353], ["O", "2i", 0.2403, 0.8314, 0.5435], ["O", "2i", 0.4258, 0.3241, 0.9122], ["O", "2i", 0.4597, 0.2584, 0.5623], ["O", "2i", 0.4483, 0.9544, 0.6675]], "relaxed_in": "r²SCAN+rVV10", "starting_structure": "a measured one from the Crystallography Open Database"}, "values": {"magnetic_order": "antiferromagnetic", "kind_of_order_is_decided_in_this_method": true, "net_moment_μB_per_formula_unit": 0.0, "site_moments_μB": {"Cu": [0.67, -0.67], "O1": [0.06, -0.06], "O2": [0.05, -0.05], "O4": [0.06, -0.06], "O5": [0.06, -0.06]}, "list_of_orders": [{"order": "spins opposed in all of the Cu–Cu pairs at 2.52 Å, none at 6.08 Å, none at 7.38 Å and none at 11.77 Å", "energy_meV_per_magnetic_atom": -23}, {"order": "spins opposed in all of the Cu–Cu pairs at 2.52 Å, none at 6.08 Å, none at 7.38 Å and all at 11.77 Å", "energy_meV_per_magnetic_atom": -23}, {"order": "spins opposed in all of the Cu–Cu pairs at 2.52 Å, none at 6.08 Å, all at 7.38 Å and none at 11.77 Å", "energy_meV_per_magnetic_atom": -23}, {"order": "spins opposed in all of the Cu–Cu pairs at 2.52 Å, none at 6.08 Å, all at 7.38 Å and all at 11.77 Å", "energy_meV_per_magnetic_atom": -23}, {"order": "the ground state's order (spins opposed in all of the Cu–Cu pairs at 2.52 Å, all at 6.08 Å, all at 7.38 Å and all at 11.77 Å)", "energy_meV_per_magnetic_atom": -23}, {"order": "parallel spins", "energy_meV_per_magnetic_atom": 0}]}, "ground_state": {"method": "r²SCAN+rVV10", "program": "dft", "energy_above_hull_meV_per_atom": 187}, "notes_on_the_results": {"notes": ["By their coarse meshes of k-points, the list's energies can be several meV off.", "Some of its opposed spins lie within one molecule or ion, so they may only be paired there, with no long-range order.", "Its volume ends 6% smaller than in the measured structure from which it began. The calculation leaves out thermal and zero-point expansion.", "Spins are opposed in all of the Cu–Cu pairs at 2.53 Å. The spins form alternating (102) layers, 2.4 Å apart.", "This is the lowest state found from 17 collinear starts. The list's distances and energies, per Cu, are from rougher runs with fewer k-points, on the structure relaxed from parallel spins. With the two compared states relaxed and with the full k-points, this state lies 24 meV per Cu below parallel spins. The order that is lowest in the list has no final run to set against this one, so the pattern of the opposed spins is in doubt. The list leaves out further states, from −23 up."]}}